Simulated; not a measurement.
{"formula": "Ge", "space_group": "P6_3/mmc", "property": "band gap", "method": {"name": "HSE06, without phonons or spin–orbit coupling, but for the values that name the coupling", "program": "dft"}, "notes": ["The change that spin–orbit coupling makes to the gap is from HSE06 made self-consistent with it.", "In our tests on 16 gaps under 4 eV, HSE06 with the coupling was 0.2 eV narrower than measured on average, and it can be 1 eV narrower in an ionic crystal."], "caution": "The crystal's structure or ground state is in some doubt; see the notes after the results.", "structure": {"cell": {"a": 4.004, "c": 13.144}, "sites": [["Ge", "4e", 0, 0, 0.0932], ["Ge", "4f", "1/3", "2/3", 0.1559]], "relaxed_in": "r²SCAN", "starting_structure": "a calculated one from the Materials Project"}, "values": {"band_gap_eV": 0.57, "gap_type": "direct", "valence_top_at": "Γ", "conduction_bottom_at": "Γ", "least_direct_gap_eV": 0.57, "band_gap_with_spin_orbit_eV": 0.47, "least_direct_gap_with_spin_orbit_eV": 0.47}, "ground_state": {"method": "r²SCAN", "program": "dft", "energy_above_hull_meV_per_atom": 8, "band_gap_eV": 0.27, "magnetic_order": "none"}, "notes_on_the_results": {"notes": ["The remaining notes are on the crystal's structure and ground state.", "Another structure of this formula, a measured one (COD 9011999) in space group Fd-3m, lies 7 meV per atom below the crystal."], "on_the_method": {"known_error": "In our tests on 27 semiconductors to which it gave under 1 eV, HSE06 missed the measured gap by 0.2 eV on average."}}, "run_times": {"this_property": ["HSE06 single point with band energies, 2 runs (8 atoms, 98 k-points): 27 s (bands at 1 k-point) and 45 s (bands at 3 k-points) on 16 vCPUs.", "r²SCAN+SOC single point with band energies (8 atoms, 72 k-points, with a search for the band edges): 54 s on 16 vCPUs (AMD EPYC).", "HSE06+SOC single point with band energies, 2 runs (8 atoms, 98 k-points): 2.0 min (bands at 1 k-point) and 2.9 min (bands at 3 k-points) on 32 vCPUs (Intel Xeon).", "Together these used 3.2 vCPU-hours."]}}